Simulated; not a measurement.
{"material": "amorphous Si₇₁Al₁₆B₁₃ oxynitride with 33% N", "family": "silicate glasses and oxynitrides", "design": {"base": "Si", "second": "B", "second_percent": 13, "third": "Al", "third_percent": 16, "fourth": null, "fourth_percent": 0, "nitrogen": 33}, "nominal_atomic_percent": {"Al": 6.17, "B": 5.01, "N": 20.27, "O": 41.15, "Si": 27.39}, "method": "One cell of this glass, which learned potentials quenched from the melt and DFT then relaxed. One cell's values scatter about the glass's. Springs kept the hot anions from pairing. So fast a quench leaves more disorder than a real glass has, and the composition may really crystallise or unmix. VASP then calculated the cells in r²SCAN+rVV10 at one k-point, without spin. A cell counts as relaxed if no force is over 0.15 eV/Å. A learned potential proposes how the ions follow a strain or a field, and directions in which it slides are pinned. That can leave one cell's modulus a fifth too high. The moduli are Voigt's averages, an upper bound. Neighbours are counted within 1.32 times the cation's usual distance to its three nearest anions, and their means are over the cations. The mean bond length averages each kind of bond's median. The formation energy is from the elements' crystals and molecules, whose runs had their own cutoff and k-meshes, with no correction. The electrons' responses are plain r²SCAN's. The spectrum is of independent electrons on a finer mesh, with the empty bands raised by HSE06's shift. Tauc's line is fitted where α is 30,000 to 200,000 per cm, and no gap is given where it ends well below the cells' lowest transitions. The index is at 633 nm, from ε∞ in a finite field, with that spectrum's dispersion.", "check_against_measurements": {"summary": "Against measurements on dense films and bulk glasses of oxides and oxynitrides, this method's mean error, and its root-mean-square error in a change, were: density 1% low and 5% (45 cases); Young's modulus 18% low and 21% (29 cases); index 1% high and 3% (34 cases); dielectric constant κ 3% low and 37% (76 cases); Tauc gap 13% low and 23% (31 cases, and 1 with no value). Over amorphous materials of all sorts, they were 1% high and 2% for 50 bond lengths, and 1% high and 13% for 53 coordination numbers. No formation energy or thermal conductivity was compared.", "properties": {"density": {"bar": "met", "least_change_taken_as_resolved": "12%"}, "Young's modulus": {"bar": "missed, with an error in a change of 21% (23% among films), against a bar of 11% and 64% for predicting no change", "least_change_taken_as_resolved": "26%"}, "refractive index": {"bar": "missed, with an error in a change of 4.1% among films, against a bar of 3.5% and 19% for predicting no change", "least_change_taken_as_resolved": "7%"}, "dielectric constant κ": {"bar": "missed, with an error in a change of 37% (45% among films), against a bar of 15% and 90% for predicting no change", "least_change_taken_as_resolved": "57%"}, "Tauc gap": {"bar": "missed, with an error in a change of 23%, against a bar of 9% and 39% for predicting no change", "least_change_taken_as_resolved": "26%"}, "mean bond length": {"bar": "missed, with an error in a change of 2.7% among films, against a bar of 2% and 22% for predicting no change", "least_change_taken_as_resolved": "4%"}, "mean coordination number": {"bar": "missed, with an error in a change of 13% (15% among films), against a bar of 10% and 69% for predicting no change", "least_change_taken_as_resolved": "17%"}}}, "caution": "Some of these results are doubtful; see the notes after them.", "atoms_in_the_cell": {"Al": 6, "B": 5, "N": 19, "O": 40, "Si": 26}, "density_g_per_cm3": 2.601, "youngs_modulus_gpa": 123.998, "mean_coordination": 3.865, "mean_bond_length_angstrom": 1.668, "formation_energy_ev_per_atom": -2.221, "static_dielectric_constant": 5.833, "refractive_index": 1.683, "tauc_gap_ev": 4.794, "bulk_modulus_gpa": 80.372, "shear_modulus_gpa": 49.884, "electronic_dielectric_constant": 2.78, "hse06_gap_between_levels_at_gamma_ev": 4.297, "failures": [], "structure_from_the_learned_potential": {"cubic_cell_side_angstrom": 10.585, "positions_angstrom": {"Al": [[9.333, 7.013, 5.439], [5.942, 2.285, 1.802], [4.424, 3.136, 4.847], [2.902, 7.516, 6.906], [8.365, 4.445, 1.652], [8.8, 1.946, 2.693]], "B": [[6.025, 4.812, 3.39], [7.622, 6.45, 3.592], [9.309, 1.363, 5.241], [1.246, 6.767, 9.31], [3.753, 9.741, 8.479]], "N": [[5.99, 2.329, 8.645], [10.422, 6.396, 9.1], [9.512, 5.047, 5.525], [1.443, 6.504, 2.529], [3.91, 9.026, 7.227], [10.408, 2.345, 5.095], [8.249, 8.008, 9.662], [4.252, 6.709, 1.256], [5.353, 4.831, 4.633], [7.807, 7.564, 4.253], [5.661, 1.98, 5.614], [6.241, 9.892, 5.318], [5.931, 0.883, 2.988], [9.206, 7.907, 6.929], [8.21, 1.272, 4.337], [7.326, 5.301, 3.023], [4.521, 9.656, 1.105], [2.12, 6.493, 5.484], [1.554, 6.465, 0.09]], "O": [[4.042, 5.981, 6.886], [3.546, 0.039, 3.556], [3.249, 3.137, 8.773], [5.548, 8.118, 9.83], [7.704, 5.55, 0.385], [2.038, 7.24, 8.363], [1.816, 0.326, 5.556], [5.153, 1.736, 0.377], [1.261, 4.242, 3.91], [9.424, 3.668, 3.043], [6.895, 10.48, 9.9], [6.87, 7.873, 1.345], [9.828, 1.095, 1.575], [7.15, 5.696, 6.653], [1.257, 1.926, 7.513], [4.604, 0.193, 8.734], [5.409, 8.674, 3.209], [1.293, 2.542, 2.003], [1.923, 0.507, 0.68], [8.905, 4.513, 8.4], [0.966, 0.098, 3.115], [9.766, 0.491, 6.239], [9.513, 7.171, 1.391], [10.428, 7.53, 4.256], [10.049, 4.787, 0.687], [3.533, 2.773, 3.414], [5.396, 4.137, 7.327], [1.579, 4.663, 7.412], [7.62, 2.793, 1.611], [6.649, 9.066, 7.726], [5.592, 7.543, 5.718], [0.622, 3.596, 9.421], [3.144, 3.644, 5.862], [2.949, 4.434, 1.567], [5.425, 4.155, 2.176], [7.819, 3.126, 6.641], [2.84, 9.465, 9.455], [2.224, 8.606, 4.202], [4.891, 4.545, 10.174], [2.214, 8.655, 1.319]], "Si": [[2.265, 3.525, 2.786], [6.861, 8.951, 9.299], [0.828, 1.021, 1.792], [10.096, 4.777, 9.494], [5.492, 9.06, 6.635], [6.388, 8.428, 4.475], [6.561, 0.877, 4.612], [0.65, 1.278, 6.167], [4.803, 3.573, 8.867], [5.298, 8.08, 0.869], [2.541, 7.075, 1.333], [4.84, 10.184, 2.713], [8.088, 7.106, 0.546], [4.393, 4.978, 1.086], [2.893, 9.823, 0.452], [10.3, 3.914, 4.446], [5.693, 0.975, 9.643], [6.306, 2.699, 6.996], [1.377, 7.205, 4.124], [9.296, 7.462, 8.426], [2.607, 5.086, 6.227], [0.275, 6.237, 1.245], [8.443, 4.626, 6.8], [1.71, 3.283, 8.257], [2.105, 10.195, 4.124], [5.565, 5.657, 6.172]]}}, "structure_relaxed_by_dft": {"cubic_cell_side_angstrom": 10.574, "positions_angstrom": {"Al": [[9.306, 6.996, 5.453], [5.934, 2.289, 1.792], [4.412, 3.125, 4.835], [2.892, 7.507, 6.885], [8.357, 4.439, 1.645], [8.793, 1.943, 2.681]], "B": [[6.024, 4.818, 3.39], [7.631, 6.457, 3.57], [9.297, 1.366, 5.24], [1.247, 6.759, 9.291], [3.739, 9.742, 8.45]], "N": [[5.994, 2.323, 8.639], [10.402, 6.392, 9.094], [9.491, 5.042, 5.539], [1.454, 6.498, 2.518], [3.893, 9.025, 7.2], [10.399, 2.355, 5.108], [8.24, 7.997, 9.636], [4.261, 6.7, 1.266], [5.354, 4.825, 4.631], [7.804, 7.556, 4.262], [5.648, 1.972, 5.604], [6.23, 9.883, 5.303], [5.929, 0.883, 2.976], [9.232, 7.947, 6.911], [8.204, 1.276, 4.329], [7.32, 5.306, 3.009], [4.528, 9.652, 1.099], [2.136, 6.475, 5.469], [1.564, 6.446, 0.077]], "O": [[4.042, 5.982, 6.89], [3.549, 0.009, 3.572], [3.254, 3.135, 8.784], [5.539, 8.101, 9.821], [7.712, 5.536, 0.359], [2.023, 7.252, 8.339], [1.82, 0.351, 5.564], [5.134, 1.743, 0.371], [1.254, 4.252, 3.9], [9.407, 3.669, 3.049], [6.879, 10.462, 9.887], [6.878, 7.855, 1.342], [9.809, 1.089, 1.55], [7.144, 5.688, 6.676], [1.246, 1.925, 7.541], [4.598, 0.204, 8.701], [5.411, 8.656, 3.193], [1.276, 2.559, 1.98], [1.921, 0.508, 0.677], [8.891, 4.486, 8.411], [0.974, 0.14, 3.118], [9.755, 0.495, 6.252], [9.51, 7.159, 1.381], [10.388, 7.416, 4.223], [10.042, 4.78, 0.704], [3.508, 2.759, 3.412], [5.387, 4.128, 7.315], [1.585, 4.657, 7.417], [7.612, 2.792, 1.604], [6.632, 9.041, 7.709], [5.584, 7.53, 5.708], [0.626, 3.604, 9.438], [3.145, 3.629, 5.864], [2.953, 4.431, 1.565], [5.423, 4.141, 2.175], [7.809, 3.106, 6.639], [2.838, 9.468, 9.439], [2.148, 8.609, 4.234], [4.896, 4.558, 10.158], [2.227, 8.645, 1.31]], "Si": [[2.252, 3.528, 2.775], [6.85, 8.935, 9.282], [0.822, 1.032, 1.775], [10.076, 4.774, 9.503], [5.476, 9.055, 6.615], [6.389, 8.416, 4.467], [6.555, 0.881, 4.6], [0.647, 1.291, 6.182], [4.81, 3.569, 8.866], [5.302, 8.07, 0.878], [2.55, 7.062, 1.322], [4.841, 10.175, 2.71], [8.089, 7.097, 0.527], [4.398, 4.975, 1.087], [2.902, 9.82, 0.447], [10.284, 3.919, 4.453], [5.68, 0.973, 9.629], [6.295, 2.683, 6.988], [1.368, 7.172, 4.122], [9.297, 7.467, 8.403], [2.613, 5.073, 6.226], [0.288, 6.232, 1.243], [8.432, 4.606, 6.81], [1.713, 3.283, 8.275], [2.094, 10.197, 4.135], [5.562, 5.642, 6.175]]}}, "notes_on_the_results": {"known_limit": "Over the 6 cells of amorphous Si₇₁Al₁₆B₁₃ oxynitride with 33% N, 4 of the 30 B atoms have only two neighbours. The learned potential's fast quench often leaves such atoms, so boron's coordination here, and the properties that depend on it, needn't be a real glass's."}, "run_times": ["melt and quench on the learned potential PET-MAD-S 1.6 (with VASP's single points, to correct its pressure), 6 runs (96 to 101 atoms): 3,994 to 7,881 s each on 4 vCPUs (AMD EPYC, Intel Xeon).", "r²SCAN+rVV10 relaxation in VASP, 6 runs (96 to 101 atoms): 252 to 563 s each on 16 vCPUs (AMD EPYC).", "r²SCAN response to a field in VASP, 4 runs (96 to 101 atoms): 534 to 1,201 s each on 16 vCPUs (AMD EPYC, Intel Xeon).", "r²SCAN+rVV10 force constants in VASP, 4 runs (96 to 101 atoms): 509 to 1,004 s each on 16 vCPUs (AMD EPYC).", "r²SCAN+rVV10 elastic constants in VASP, 6 runs (96 to 101 atoms): 717 to 1,686 s each on 16 vCPUs (AMD EPYC, Intel Xeon).", "HSE06 levels in VASP, 4 runs (96 to 101 atoms): 95 to 133 s each on 16 vCPUs (AMD EPYC, Intel Xeon).", "r²SCAN optical spectrum in VASP, 4 runs (96 to 101 atoms): 408 to 661 s each on 16 vCPUs (AMD EPYC)."]}